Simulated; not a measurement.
{"formula": "Ni2HfAl", "space_group": "Fm-3m", "property": "relaxed structure and ground state", "method": {"name": "r²SCAN", "program": "ABINIT 10.8.3", "in_general": "The crystal is relaxed with density functional theory in ABINIT, a plane-wave PAW code, using r²SCAN, a meta-GGA functional, with spin. DFT starts from a learned potential's guess (PET-MAD or PET-OMat) where that lies near the starting structure, and from the starting structure too where the guess goes far. A few collinear magnetic orders are tried wherever a moment survives, and the relaxation keeps the starting symmetry unless such an order lowers it. All this is at 0 K, for perfectly ordered crystals, without zero-point energy, spin–orbit coupling, a Hubbard U or long-range dispersion forces. ABINIT's PAW files are the JTH set, which was made with PBE."}, "values": {"volume_Å3_per_atom": 13.8, "density_g_per_cm3": 9.71, "formation_energy_eV_per_atom": -0.648, "band_gap_eV": 0.0, "magnetic_order": "none"}, "structure": {"cell": {"a": 6.044}, "sites": [["Ni", "8c", 0.25, 0.25, 0.25], ["Hf", "4a", 0, 0, 0], ["Al", "4b", 0.5, 0.5, 0.5]], "relaxed_in": "r²SCAN", "starting_structure": "a calculated one from the Materials Project", "before_relaxation": {"space_group": "Fm-3m", "cell": {"a": 6.03}, "sites": [["Ni", "8c", 0.25, 0.25, 0.25], ["Hf", "4a", 0, 0, 0], ["Al", "4b", 0.5, 0.5, 0.5]]}}, "notes_on_the_results": {"notes": ["Relaxed Ni₂HfAl: space group Fm-3m, 4 atoms in the primitive cell, 13.80 Å³ per atom, 9.71 g/cm³", "Neighbours: Ni has 4 Hf at 2.62 Å, 4 Al at 2.62 Å and 6 Ni at 3.02 Å. Hf has 8 Ni at 2.62 Å and 6 Al at 3.02 Å. Al has 8 Ni at 2.62 Å and 6 Hf at 3.02 Å.", "Formation energy: −0.648 eV per atom, from ferromagnetic fcc Ni (space group Fm-3m), hcp Hf (space group P6_3/mmc) and fcc Al (space group Fm-3m).", "Magnetism: no moments. No lower state came from starting with parallel or opposed spins.", "Band gap (r²SCAN): none, so it is a metal. The density of states at the Fermi level, averaged over about 0.1 eV, is 0.67 per eV per atom."]}, "run_times": {"this_calculation": ["ABINIT, r²SCAN single point, 11 runs (light settings): from 35 s (4 atoms, 432 k-points) to 12 min (8 atoms, 256 k-points, spin-polarised) on 16 vCPUs, summing to 45 min.", "The learned potential PET-OMat, finite-difference Hessian to precondition DFT's relaxation, 2 runs (4 atoms): 9 to 18 s each on 4 vCPUs.", "ABINIT, r²SCAN relaxation, 2 runs (4 atoms, 2 steps): 87 s (7×7×7 k-mesh) and 3.2 min (2,000 k-points) on 16 vCPUs.", "ABINIT, r²SCAN single point with band energies (4 atoms, 9×9×9 k-mesh, bands at 72 k-points): 77 s on 16 vCPUs (AMD EPYC).", "Together these used 14 vCPU-hours."]}}